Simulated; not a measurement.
{"formula": "SrVO3Cl", "space_group": "Pnma", "property": "electric field gradients and quadrupole couplings", "method": {"name": "r²SCAN", "program": "dft", "known_error": "In our tests on 74 crystals, 83 quadrupole couplings of various elements lay typically 10% from the measured ones, and within 25% four times in five, though small ones can be far off."}, "notes": ["The gradients are for atoms at rest. Vzz is the tensor's principal value of largest size. A coupling is the size of eQVzz/h, for the isotope's tabulated quadrupole moment Q (Stone, IAEA, INDC(NDS)-0833, 2021). A site's number counts its element's sites in the structure's order.", "The remaining notes are on the crystal's structure and ground state.", "In our tests on thirteen oxides of pentavalent V, the gap in r²SCAN was from 13% narrower than the measured one to 30% wider, and more often wider."], "values": {"sites": {"Sr": {"Vzz_1e21_V_per_m2": -3.37, "asymmetry": 0.27, "isotope": "87Sr", "quadrupole_coupling_size_MHz": 24.8, "highest_NQR_line_MHz": 4.12}, "V": {"Vzz_1e21_V_per_m2": 1.85, "asymmetry": 0.74, "isotope": "51V", "quadrupole_coupling_size_MHz": 2.33, "highest_NQR_line_MHz": 0.47}, "O1": {"Vzz_1e21_V_per_m2": 0.72, "asymmetry": 0.07, "isotope": "17O", "quadrupole_coupling_size_MHz": 0.445, "highest_NQR_line_MHz": 0.133}, "O2": {"Vzz_1e21_V_per_m2": -3.95, "asymmetry": 0.48, "isotope": "17O", "quadrupole_coupling_size_MHz": 2.45, "highest_NQR_line_MHz": 0.705}, "Cl": {"Vzz_1e21_V_per_m2": -1.11, "asymmetry": 0.43, "Vzz_axis": "along b", "isotope": "35Cl", "quadrupole_coupling_size_MHz": 2.19, "highest_NQR_line_MHz": 1.13}}}, "structure": {"cell": {"a": 10.11, "b": 5.254, "c": 6.965}, "sites": [["Sr", "4c", 0.1921, 0.25, 0.0967], ["V", "4c", 0.0416, 0.25, 0.5544], ["O", "4c", 0.1409, 0.25, 0.7346], ["O", "8d", 0.0996, 0.5075, 0.4047], ["Cl", "4c", 0.393, 0.25, 0.4321]], "relaxed_in": "r²SCAN", "starting_structure": "a calculated one from the Materials Project"}, "ground_state": {"method": "r²SCAN", "program": "dft", "energy_above_hull_meV_per_atom": 0, "magnetic_order": "none"}, "notes_on_the_results": {"notes": ["By Löwdin's projections, Cl's p orbital along the axis of Vzz holds 1.83 electrons, and the two across it 1.83 each on average. These counts move charge from anions to cations, so they compare only between sites with like neighbours, and to about 0.03 electron. In our tests an imbalance of under 0.2 electron followed the gradient poorly."]}, "run_times": {"this_property": ["r²SCAN single point with electric field gradients (24 atoms, 108 k-points): 9 s on 16 vCPUs (AMD EPYC).", "r²SCAN single point (24 atoms, 108 k-points): 13 s on 16 vCPUs (AMD EPYC).", "Together these used 5.9 vCPU-minutes."]}}